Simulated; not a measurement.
{"formula": "LiRaVF6", "space_group": "C2", "property": "refractive index and optical absorption", "method": {"name": "r²SCAN+U by independent particles, moved to HSE06's gap, without excitons, local fields, phonons or spin–orbit coupling", "program": "dft", "known_error": "We have no test on magnets, and in our tests on 54 other crystals with direct gaps over 1.2 eV, it missed the refractive index measured below the gap by 3% on average."}, "notes": ["In a magnet one shift for all transitions is crude, and those within an ion's own shell, which colour many such crystals, are missing.", "The onsets share the error of HSE06's gap. In our tests on 44 magnetic insulators of 3d metals, HSE06 missed the measured gap, mostly an edge of absorption, by 0.7 eV on average, and was usually too wide.", "Coordinates of k are in the reciprocal axes of the conventional cell.", "The remaining notes are on the crystal's structure and ground state.", "The crystal's structure is within 0.1 Å of space group P312.", "Nearly all the compounds of Ra from which the hull is built are copies of like elements' compounds, so a missing competing phase is likelier than usual.", "In our tests on five chlorides and bromides, the gap in r²SCAN with a U was up to 1.5 eV too narrow. We have tested no fluoride, whose gap may be several eV too narrow.", "r²SCAN+U can choose the wrong magnetic order, or give one to a crystal that really has none.", "With a U, an order of the d orbitals can distort a crystal far more than it really does."], "caution": "Some of these results are doubtful; see the notes after them.", "values": {"refractive_index_at_long_wavelengths": 1.48, "electronic_permittivity": 2.19, "refractive_index_at_589_nm": 1.49, "refractive_index_at_589_nm_by_polarisation": {"at 17° from a": 1.48, "along b": 1.49, "at 18° from c": 1.5}, "birefringence_at_long_wavelengths": 0.015, "birefringence_at_589_nm": 0.016, "abbe_number": 79, "onset_of_direct_absorption_at_1_per_μm_eV": 7.22, "onset_above_band_gap_eV": 3.48, "onset_of_direct_absorption_at_10_per_μm_eV": 7.65, "direct_absorption_at_589_nm_per_μm": 0, "efficiency_of_an_ideal_solar_cell_0.5_μm_thick_by_direct_absorption_percent": 0.1}, "structure": {"cell": {"a": 5.321, "b": 9.126, "c": 5.724, "beta": 90.62}, "sites": [["Li", "2a", 0, 0, 0], ["Ra", "2b", 0, 0.3313, 0.5], ["V", "2a", 0, 0.6647, 0], ["F", "4c", 0.1115, 0.8271, 0.1963], ["F", "4c", 0.1854, 0.5311, 0.1979], ["F", "4c", 0.201, 0.1443, 0.1954]], "relaxed_in": "r²SCAN+U (U = 1 eV on V)", "starting_structure": "a guess, made by putting other elements into another crystal's structure, with its cell estimated from like compounds, by learned potentials and a fit to DFT's volumes"}, "ground_state": {"method": "r²SCAN+U", "program": "dft", "energy_above_hull_meV_per_atom": 33, "magnetic_order": "ferromagnetic", "kind_of_order_is_decided_in_this_method": false}, "notes_on_the_results": {"notes": ["Every transition is moved up by 1.82 eV, which makes the least direct gap 3.74 eV, as in HSE06. That is also its band gap.", "The transition across r²SCAN+U's least direct gap, at a point near k = (0.38, 0, −0.38), is forbidden or nearly so: its Kane energy 2|p|²/m is under 0.01 eV. No transition at that point up to 3.0 eV higher has a mean Kane energy of 1 eV.", "Direct absorption that is under 1 per μm, but can still matter in a thick piece, begins at the least direct gap of 3.74 eV.", "Some polarisation reaches 1 per μm at 3.75 eV, but from 3.82 to 7.18 eV none does, and only at 7.39 eV do they all. The first polarisation lies at 32° from a and the last at 24° from a, 8° apart. In between, the strongest absorption falls back to 0.00 per μm, at 4.00 eV.", "Up to 11 eV, the mean ε₂, smoothed by 0.1 eV, has peaks of 0.57 at 7.9 eV and 0.55 at 9.2 eV.", "A weaker band lies below the main absorption, and the onset at 1 per μm may be either's.", "The remaining notes are on the crystal's structure and ground state.", "The crystal's relaxation began in space group P312 with 9 atoms in the primitive cell, and didn't keep that symmetry.", "The magnetic order is undecided, since the lowest states are too close to rank with confidence."]}, "run_times": {"this_property": ["HSE06 single point with band energies (9 atoms, 48 k-points, bands at 6 k-points, spin-polarised): 30 s on 16 vCPUs (AMD EPYC).", "r²SCAN+U single point with independent-particle optics, 2 runs (9 atoms, 256 k-points, spin-polarised): 38 s (1 k-point for the optics, 24 empty bands) and 3.5 min (40 empty bands, k·p interpolation between the k-points) on 16 vCPUs (Intel Xeon).", "Together these used 75 vCPU-minutes."]}}